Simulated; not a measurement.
{"formula": "V2O5", "space_group": "Cc", "property": "point defect", "of": {"defect": "C on O's site", "site": ["O", "4a", 0.3906, 0.245, 0.6119]}, "method": {"name": "DD-RSH-CAM supercell at one k-point, with the atoms held where r²SCAN left them after a search in PBEsol, and corrected for its size", "program": "Our DFT code for the hybrid's energies, with VASP 6.6.1 for the search and the defect's orbitals, our DFT code for the band gap and the permittivities, and pydefect 0.10.1 for the correction", "known_error": "Four deep acceptors' levels were 0.4 to 1.2 eV deeper than measured. Those checks against measurement, and any on this hybrid's levels in the notes, took its energies from VASP, and weren't repeated with our DFT code's, which are used here."}, "notes": ["The remaining notes are on the crystal's structure and ground state.", "The gap in r²SCAN is typically 20 to 30% too narrow, by our tests."], "caution": "Some of these results are doubtful; see the notes after them.", "structure": {"cell": {"a": 7.603, "b": 7.31, "c": 7.568, "beta": 116.41}, "sites": [["V", "4a", 0, 0.1266, 0], ["V", "4a", 0.2024, 0.2708, 0.7061], ["O", "4a", 0.1191, 0.2632, 0.9038], ["O", "4a", 0.1623, -0.0197, 0.1732], ["O", "4a", 0.3306, 0.5039, 0.3222], ["O", "4a", 0.3906, 0.245, 0.6119], ["O", "4a", 0.5167, 0.1575, 0.0203]], "relaxed_in": "r²SCAN", "starting_structure": "a calculated one from the Open Quantum Materials Database"}, "values": {"host_band_gap_eV": 4.22, "stable_charges": null, "transition_levels": [{"charges": "+4/+3", "above_valence_band_eV": 1.51, "below_conduction_band_eV": 2.71}, {"charges": "+3/+2", "above_valence_band_eV": null, "below_conduction_band_eV": null}, {"charges": "+2/+1", "above_valence_band_eV": null, "below_conduction_band_eV": null}, {"charges": "+1/0", "above_valence_band_eV": null, "below_conduction_band_eV": null}]}, "ground_state": {"method": "r²SCAN", "program": "our DFT code", "energy_above_hull_meV_per_atom": 15, "magnetic_order": "none"}, "notes_on_the_results": {"notes": ["Charges from +4 to −2 were calculated, in a supercell of 70 atoms whose images lie 10.5 Å apart. There, at one mean-value k-point, away from Γ, VASP relaxed 25 defect structures with PBEsol, and then, with r²SCAN, the best at each charge that the defect held. A relaxation stops, often at its first step in the second functional, once it is predicted to gain under 4 meV more in the first or 8 meV in the second, and that gain is counted. One that runs out of steps may have up to 50 meV left. The size correction (after Kumagai and Oba) uses a static permittivity of 16 to 34 by axis. Of three sites it is on the one that is lowest at a charge of −2, by 0.24 and 0.59 eV in PBEsol. Its other charges were started only there, and on another site its levels may differ. Of the five sites that O has, only three were calculated.", "VASP then ran DD-RSH-CAM on eight of the defect's structures and on the perfect cell, with the atoms held. Those are the states that were stable in r²SCAN or might become so, and the hybrid hasn't tested any other charge. The valence-band top is the perfect cell's highest level, moved by r²SCAN's step from its k-point to the true top, and the gap of 4.2 eV is DD-RSH-CAM's by our DFT code. DD-RSH-CAM's share of exact exchange falls from 100% at short range to 19% at long range, which is the inverse of the crystal's electronic permittivity, and is half way between at 0.4 Å. Where a band edge is made of d levels whose shell isn't full, DD-RSH-CAM's gap can be far too wide: by 1 to 3 eV in the monoxides from MnO to NiO (Liu et al., 2020, J. Phys.: Condens. Matter 32, 015502). In our tests it is 0.7 eV too wide in TiO₂, whose shell is empty, and in LiCoO₂, whose cobalt has no moment, it is 6.5 eV where HSE06 gives 4.2. Our DFT code then ran each of VASP's DD-RSH-CAM supercells again, with its own PAW files, starting from VASP's spins, and sought no other spin. The hybrid's energies and forces, the potentials for its size corrections and the perfect cell's levels are all our DFT code's. VASP's runs give only the shapes and heights of the defect's orbitals, which decide whether a state counts, and the atoms' shares of the spin.", "As the Fermi level rises through the gap, the defect's charge seems to go from +4 to +3, then +2, then +1, then 0. (+4/+3) lies 1.51 eV above the valence-band top and 2.71 eV below the conduction-band bottom. (+3/+2) isn't settled: at a charge of +2, a further electron may well be held like the one before it, but this method can't show by how much. (+2/+1) isn't settled: at a charge of +2, a further electron may well be held like the one before it, but this method can't show by how much. (+1/0) isn't settled: at a charge of +1, a further electron may well be held like the one before it, but this method can't show by how much. It isn't known whether the defect can turn negative.", "Counting from the valence-band top, the study from r²SCAN's energies, in HSE06's gap of 3.0 eV, has (+4/+3) at 2.19 eV; (+3/+2) not settled; (+2/+1) not settled; (+1/0) not settled. That puts (+4/+3) 0.78 eV below HSE06's conduction-band bottom. That study's energy at a charge of +3 isn't plain r²SCAN's, whose self-interaction tends to spread a carrier. The trapped electron's energy is taken from its orbital, as calculated in the same structure without that carrier. Not all of that study's levels are settled. That study's figures are by VASP.", "At a charge of +3, with one unpaired electron and 81% of the atoms' spin on one V, it has 1 O at 1.13 Å, where O had 2 V at 1.71 to 1.87 Å (of which 2 V are now 2.20 to 3.35 Å away), and lies 1.5 Å off the site, and one V atom has moved 1.0 Å away from the defect's site. At a charge of +4, it has 1 O at 1.12 Å, where O had 2 V at 1.71 to 1.87 Å (of which 2 V are now 2.19 to 3.36 Å away), and lies 1.5 Å off the site, and one V atom has moved 1.0 Å away from the defect's site.", "At a charge of +3, DD-RSH-CAM leaves a force of 6.3 eV/Å, net of any in the perfect cell, on an atom, so that state might gain up to some tenths of an eV by relaxing. With self-interaction taken out, the study in r²SCAN traps an electron 0.78 eV from the conduction-band bottom, at a charge of +3. Methods can differ by half an eV or more on such a carrier, even on one structure.", "These further numbers aren't settled. By DD-RSH-CAM's own states, at +4, +3, +2, +1, 0, −1 and −2, the metastable (+2/+1) lies 1.34 eV below the conduction-band bottom, the metastable (+1/0) lies 0.41 eV below the conduction-band bottom and (+3/+2) lies 2.75 eV inside the conduction band. A level so far inside a band says little of the defect, since one of its two states is then far from the lowest at its charge.", "No charge more positive than +4 was calculated, though it may reach one, so a level may be missing. Only the nearest neighbours are listed, so longer bonds may be left out.", "The remaining notes are on the crystal's structure and ground state.", "The crystal lies 15 meV per atom above another structure of this formula, one from our own calculations in space group P4/n."]}, "run_times": {"this_property": ["Our DFT code, r²SCAN DFPT permittivity and Born charges with their ground state (14 atoms, 100 k-points, further k-points of its own for the field's response): 16 s on 16 vCPUs (AMD EPYC).", "Our DFT code, RPA@r²SCAN dielectric matrix at one q-point with its ground state (14 atoms, 3 k-points, 786 empty bands, 150 eV screening cutoff): 14 s on 16 vCPUs (AMD EPYC).", "Our DFT code, DD-RSH-CAM single point (14 atoms, 63 k-points): 2.1 min on 16 vCPUs (AMD EPYC).", "Our DFT code, DD-RSH-CAM's screened stand-in single point with band energies (14 atoms, 63 k-points, bands at 2 k-points): 86 s on 16 vCPUs (AMD EPYC).", "Our DFT code, r²SCAN single point (14 atoms, 63 k-points): 11 s on 4 vCPUs (AMD EPYC).", "Our DFT code, HSE06 single point with band energies (14 atoms, 63 k-points, bands at 2 k-points): 73 s on 16 vCPUs (AMD EPYC).", "Our DFT code, r²SCAN single point with band energies (14 atoms, 96 k-points, bands at 4 k-points): 15 s on 4 vCPUs (AMD EPYC).", "Our DFT code, r²SCAN DFPT Γ-point phonons, permittivity and Born charges with their ground state (14 atoms, 100 k-points, further k-points of its own for the field's response): 50 s on 16 vCPUs (AMD EPYC).", "pydefect, finite-size charge corrections, 43 runs: 2 to 6 s each on 4 vCPUs, summing to 2.0 min.", "pydefect, finite-size charge corrections, 7 runs: 2 to 4 s each on 16 vCPUs (AMD EPYC), summing to 22 s.", "Our DFT code, DD-RSH-CAM single point of a supercell, 9 runs (70 atoms, 1 k-point): from 3.3 min to 34 min (spin-polarised) on 4 vCPUs (Intel Xeon), summing to 2.1 h.", "Its runs, timed or not, include those on the perfect crystal, and the semilocal search for the defect's structures."]}}